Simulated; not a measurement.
{"formula": "Y6AsP2Te3", "space_group": "C2/m", "property": "electric field gradients and quadrupole couplings", "method": {"name": "r²SCAN+rVV10", "program": "dft", "known_error": "In our tests on 74 crystals, 83 quadrupole couplings of various elements lay typically 10% from the measured ones, and within 25% four times in five, though small ones can be far off."}, "notes": ["The gradients are for atoms at rest. Vzz is the tensor's principal value of largest size. A coupling is the size of eQVzz/h, for the isotope's tabulated quadrupole moment Q (Stone, IAEA, INDC(NDS)-0833, 2021). A site's number counts its element's sites in the structure's order.", "Spin–orbit coupling is left out, which can move the gradients at and beside Te. In our tests it moved some heavy elements' by next to nothing, and Bi's in Bi₂Se₃ by over half."], "caution": "Some of these results are doubtful; see the notes after them.", "structure": {"cell": {"a": 7.163, "b": 12.401, "c": 7.423, "beta": 108.79}, "sites": [["Y", "4i", 0.2683, 0, 0.7877], ["Y", "8j", 0.241, 0.1695, 0.2133], ["As", "2a", 0, 0, 0], ["P", "4g", 0, 0.3331, 0], ["Te", "2d", 0, 0.5, 0.5], ["Te", "4h", 0, 0.165, 0.5]], "relaxed_in": "r²SCAN+rVV10", "starting_structure": "a calculated one from the Alexandria database"}, "values": {"sites": {"Y1": {"Vzz_1e21_V_per_m2": 0.35, "asymmetry": 0.26}, "Y2": {"Vzz_1e21_V_per_m2": 0.44, "asymmetry": 0.33}, "As": {"Vzz_1e21_V_per_m2": 0.61, "asymmetry": 0.18, "Vzz_axis": "at 56° to its shortest bond (to Y)", "isotope": "75As", "quadrupole_coupling_size_MHz": 4.6, "highest_NQR_line_MHz": 2.31}, "P": {"Vzz_1e21_V_per_m2": 0.29, "asymmetry": 0.04}, "Te1": {"Vzz_1e21_V_per_m2": 4.2, "asymmetry": 0.49}, "Te2": {"Vzz_1e21_V_per_m2": 4.2, "asymmetry": 0.28}}}, "ground_state": {"method": "r²SCAN+rVV10", "program": "dft", "energy_above_hull_meV_per_atom": 15, "magnetic_order": "none"}, "notes_on_the_results": {"notes": ["At As, a coarser mesh of k-points changes the gradient by 7%.", "By Löwdin's projections, As's p orbital along the axis of Vzz holds 1.37 electrons, and the two across it 1.35 each on average. These counts move charge from anions to cations, so they compare only between sites with like neighbours, and to about 0.03 electron. In our tests an imbalance of under 0.2 electron followed the gradient poorly.", "At Y1, Y2, P, Te1 and Te2, a coarser mesh of k-points may change the gradient by up to a quarter, or by 0.04 × 10²¹ V/m² where it is small."]}, "run_times": {"this_property": ["r²SCAN+rVV10 single point with electric field gradients, 2 runs (12 atoms): 18 s (288 k-points) and 43 s (648 k-points) on 16 vCPUs.", "r²SCAN+rVV10 single point (12 atoms, 288 k-points): 20 s on 16 vCPUs (AMD EPYC).", "Together these used 22 vCPU-minutes."]}}